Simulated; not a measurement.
{"formula": "Li2ZnSiO4", "space_group": "P2_1/c", "property": "orbital make-up of the electronic states", "method": {"name": "r²SCAN, with Löwdin's projections of the states", "program": "our DFT code", "known_error": "In our tests on 61 crystals, our DFT code and VASP agreed within 0.05 eV on a centre and 1 point on a share nine times in ten, but another choice of orbitals often changes a share by 10 to 60% of itself, and typically moves a centre by 0.1 eV, or by 0.3 for an early metal's d and 0.7 for a metal's p."}, "notes": ["Our DFT code projects the states on free atoms' orbitals, made orthogonal by Löwdin's method, and our own script averages over energy, so counts and shares are approximate.", "A shell's centre is the mean energy of the middle 80% of its filled states, over all its element's atoms, and its marks are the means around their 10% and 90% points. Its count includes its share of the bonds, so a formally empty shell has one too.", "What a shell has below the lowest energy that is counted, as in the 2s bands of N, O and F, is left out, so its count can be short.", "In our tests against measurement (in arXiv:1505.05245 and arXiv:2007.11150), r²SCAN put the d states of Zn and Cd 1.6 to 3.2 eV too high.", "Energies are from the valence-band top, and states are counted down to −12 eV, or −17 for Zn 3d. A shell may have gaps between its marks, so its centre is a mean and needn't be a level. Weight in a distant band can pull a mark far out, and the centre too.", "The shares of the highest filled and the lowest empty state are means over any states that are degenerate with them. Those within 0.3 eV can differ, since a flatter band nearby can outweigh that state.", "The remaining notes are on the crystal's structure and ground state.", "A real form can lie above another if it is made at high pressure or temperature. DFT can also misrank two forms, as r²SCAN puts rutile above anatase, and hcp Co above bcc.", "The gap in r²SCAN is typically 20 to 30% too narrow, by our tests."], "caution": "Some of these results are doubtful; see the notes after them.", "structure": {"cell": {"a": 5.023, "b": 10.603, "c": 7.97, "beta": 128.45}, "sites": [["Li", "4e", 0.0388, 0.0761, 0.2405], ["Li", "4e", 0.1843, 0.1634, 0.9944], ["Zn", "4e", 0.3099, 0.665, 0.0003], ["Si", "4e", 0.4345, 0.0874, 0.7471], ["O", "4e", 0.1075, 0.0893, 0.7466], ["O", "4e", 0.2443, 0.6604, 0.5388], ["O", "4e", 0.3252, 0.16, 0.5309], ["O", "4e", 0.4489, 0.0574, 0.2453]], "relaxed_in": "r²SCAN", "starting_structure": "a calculated one from the Materials Project"}, "values": {"filled_shells": {"Zn 3d": {"electrons_per_atom": 9.9, "centre_eV": -3.83, "lower_mark_eV": -4.9, "upper_mark_eV": -1.4}, "Si 3p": {"electrons_per_atom": 0.9, "centre_eV": -3.85, "lower_mark_eV": -5.1, "upper_mark_eV": -1.8}, "O 2p": {"electrons_per_atom": 5.3, "centre_eV": -2.3, "lower_mark_eV": -5.2, "upper_mark_eV": -0.4}}, "shares_within_0.3_eV_of_the_valence_band_top_percent": {"O 2p": 86, "Zn 3d": 11, "the rest": 2}, "shares_within_0.3_eV_of_the_conduction_band_bottom_percent": {"O 2p": 6, "the rest": 93}, "shares_of_the_highest_filled_state_percent": {"O 2p": 86, "Zn 3d": 13, "the rest": 2}, "shares_of_the_lowest_empty_state_percent": {"O 2p": 4, "the rest": 96}}, "ground_state": {"method": "r²SCAN", "program": "our DFT code", "energy_above_hull_meV_per_atom": 6, "magnetic_order": "none"}, "notes_on_the_results": {"notes": ["The rest of the states lies in shells that aren't named, such as most elements' outer s, or in no orbital, as between the atoms. At the conduction-band bottom it is so large that the named shells are a poor description. Most metals' empty p shells aren't projected on, so their neighbours' counts and shares take in part of that weight.", "The remaining notes are on the crystal's structure and ground state.", "The crystal lies 6 meV per atom above another structure of this formula, one from OQMD in space group Pc."]}, "run_times": {"this_property": ["Our DFT code, r²SCAN single point with density of states (32 atoms, 60 k-points, 594-point k-mesh for the density of states): 46 s on 16 vCPUs (AMD EPYC)."]}}